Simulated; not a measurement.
{"formula": "Mg3Rh2Ga3", "space_group": "Cmcm", "property": "plasma frequency and Fermi velocity", "method": {"name": "r²SCAN", "program": "The DFT code and BoltzTraP2 26.3.1", "known_error": "In our tests on 28 metals, its plasma frequencies missed the measured ones by 13% in the median and were mostly too high, most of all in the magnets Fe and FeSn, at 1.7 and 2.6 times the measured."}, "notes": ["BoltzTraP2 interpolated the bands from 2564 irreducible k-points. The sums over the Fermi surface are at 300 K, without spin–orbit coupling. The plasma frequency is Drude's, unscreened. All electrons are taken to have one mean free path λ, which isn't calculated. Correlations that make electrons heavier are left out."], "values": {"plasma_frequency_eV": 4.18, "rms_fermi_velocity_1e5_m_per_s": 4.99, "resistivity_times_mean_free_path_1e-16_ohm_m2": 16.2, "lowest_plasma_frequency_eV": 3.39, "highest_plasma_frequency_eV": 5.12, "resistivity_times_mean_free_path_along_best_axis_1e-16_ohm_m2": 14.3, "resistivity_times_mean_free_path_along_worst_axis_1e-16_ohm_m2": 17.4}, "structure": {"cell": {"a": 3.155, "b": 10.185, "c": 16.414}, "sites": [["Mg", "4c", 0, 0.1423, 0.25], ["Mg", "8f", 0, 0.4632, 0.1173], ["Rh", "8f", 0, 0.2601, 0.6212], ["Ga", "4c", 0, 0.8692, 0.25], ["Ga", "8f", 0, 0.1391, 0.0187]], "relaxed_in": "r²SCAN", "starting_structure": "a calculated one from the Alexandria database"}, "ground_state": {"method": "r²SCAN", "program": "dft", "energy_above_hull_meV_per_atom": 65, "magnetic_order": "none"}, "notes_on_the_results": {"notes": ["The plasma frequency is 5.12 eV along c, 3.83 along b and 3.39 along a, with a root mean square of 4.18. On their own k-mesh, these sums have 0.44 states per eV and atom at the Fermi level.", "The resistivity times λ is 14.3 × 10⁻¹⁶ Ω m² along c, 17.2 along b and 17.4 along a, with a harmonic mean of 16.2."]}, "run_times": {"this_property": ["r²SCAN single point with band energies, 10 runs (16 atoms, 216 k-points): from 20 s (bands at 72 k-points) to 2.0 min (bands at 320 k-points) on 16 vCPUs (Intel Xeon), summing to 9.6 min.", "BoltzTraP2, band interpolation and Boltzmann transport, 5 runs (16 atoms, 7 bands): from 4 s (72 irreducible k-points) to 40 s (2,564 irreducible k-points) on 4 vCPUs (AMD EPYC), summing to 61 s.", "Together these used 2.6 vCPU-hours."]}}